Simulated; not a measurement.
{"formula": "AlF3", "space_group": "P4/nmm", "property": "point defect", "of": {"defect": "interstitial Al"}, "method": {"name": "HSE06 supercell at one k-point, with the atoms held where r²SCAN left them after a search in PBEsol, and corrected for its size", "program": "VASP 6.6.1, with our DFT code for the band gap and the permittivities, and pydefect 0.10.1 for the correction", "known_error": "This sort of defect wasn't checked systematically, but donors' levels deeper than 0.1 eV were 0.3 eV from measured ones on average, and anion vacancies' 0.5 eV."}, "notes": ["Charges from +3 to −1 were calculated, in a supercell of 128 atoms whose images lie 12.5 Å apart. There, at one mean-value k-point, away from Γ, VASP relaxed 15 defect structures with PBEsol, and then, with r²SCAN, the best at each charge that the defect held. A relaxation stops, often at its first step in the second functional, once it is predicted to gain under 4 meV more in the first or 8 meV in the second, and that gain is counted. One that runs out of steps may have up to 50 meV left. The size correction (after Kumagai and Oba) uses a static permittivity of 4.4 to 4.8 by axis.", "Each charge's spin was chosen at a k-point that splits degenerate levels, and in PBEsol unless another came close there, so a higher one may be the true one. Only its likeliest places were calculated, so a lower one may have been missed. Only the nearest neighbours are listed, so longer bonds may be left out.", "The remaining notes are on the crystal's structure and ground state.", "A real form can lie above another if it is made at high pressure or temperature. DFT can also misrank two forms, as r²SCAN puts rutile above anatase, and hcp Co above bcc.", "The gap of a halide in r²SCAN is typically 25 to 35% too narrow, by our tests."], "caution": "Some of these results are doubtful; see the notes after them.", "values": {"host_band_gap_eV": 10.03, "stable_charges": [3, 1, 0, -1], "further_charges_may_be_stable": true, "transition_levels": [{"charges": "+3/+1", "above_valence_band_eV": 5.21, "below_conduction_band_eV": 4.82}, {"charges": "+1/0", "above_valence_band_eV": 8.07, "below_conduction_band_eV": 1.95}, {"charges": "0/-1", "above_valence_band_eV": 8.35, "below_conduction_band_eV": 1.68}]}, "structure": {"origin_choice": 2, "cell": {"a": 10.2, "c": 7.188}, "sites": [["Al", "2c", 0.25, 0.25, 0.0907], ["Al", "2c", 0.25, 0.25, 0.5876], ["Al", "4d", 0, 0, 0], ["Al", "8i", 0.25, 0.5864, 0.6715], ["F", "2c", 0.25, 0.25, 0.3378], ["F", "2c", 0.25, 0.25, 0.8412], ["F", "4f", 0.75, 0.25, 0.2448], ["F", "8h", 0.1267, 0.8733, 0.5], ["F", "8i", 0.25, 0.0764, 0.5887], ["F", "8j", 0.1212, 0.1212, 0.0909], ["F", "16k", 0.0516, 0.6225, 0.1629]], "relaxed_in": "r²SCAN", "starting_structure": "a measured one from the Crystallography Open Database"}, "ground_state": {"method": "r²SCAN", "program": "our DFT code", "energy_above_hull_meV_per_atom": 23, "magnetic_order": "none"}, "notes_on_the_results": {"notes": ["VASP then ran HSE06 on five of the defect's structures and on the perfect cell, with the atoms held. Those are the states that were stable in r²SCAN or might become so, and the hybrid hasn't tested any other charge. The valence-band top is the perfect cell's highest level, moved by r²SCAN's step from its k-point to the true top, and the gap of 10.0 eV is HSE06's by our DFT code.", "As the Fermi level rises through the gap, the defect's charge goes from +3 to +1, then 0, then −1. (+3/+1) lies 5.21 eV above the valence-band top and 4.82 eV below the conduction-band bottom. It takes more than one electron at once, but there the charge +2 lies 0.01 eV higher, so near that a negative U isn't shown. (+1/0) lies 8.07 eV above the valence-band top and 1.95 eV below the conduction-band bottom. (0/−1) lies 8.35 eV above the valence-band top and 1.68 eV below the conduction-band bottom.", "Counting from the valence-band top, the study from r²SCAN's energies, in the same gap, has (+3/+2) at 5.20 eV; (+2/+1) at 5.42 eV; (+1/0) at 7.99 eV; (0/−1) at 8.49 eV.", "At a charge of +3, it has 5 F at 1.70 to 1.87 Å, and one F atom has moved 0.8 Å towards it. At a charge of +1, it has 3 F at 2.02 to 2.37 Å. At a charge of 0, with one unpaired electron and 70% of the atoms' spin on two Al, it has 1 F at 1.85 Å, and 2 F atoms have moved 0.8 Å away from it. At a charge of −1, it has 3 F at 1.82 to 1.97 Å, and 2 F atoms have moved 1.2 to 1.4 Å off their sites.", "HSE06 often makes so wide a gap too narrow, by a few tenths of an eV or, in the widest, by over 2 eV, so levels may lie further from one edge or both than is given, and one just inside the true gap may be missed.", "The remaining notes are on the crystal's structure and ground state.", "The crystal lies 23 meV per atom above another structure of this formula, a measured one (COD 1000467) in space group R-3c."]}, "run_times": {"this_property": ["Our DFT code, r²SCAN single point (64 atoms, 16 k-points): 34 s on 4 vCPUs (AMD EPYC).", "Our DFT code, HSE06 single point (64 atoms, 8 k-points): 1.8 min on 32 vCPUs (AMD EPYC).", "Our DFT code, r²SCAN single point with band energies (64 atoms, 36 k-points, bands at 4 k-points): 17 s on 16 vCPUs (AMD EPYC).", "Our DFT code, r²SCAN DFPT Γ-point phonons, permittivity and Born charges with their ground state (64 atoms, 16 k-points, further k-points of its own for the field's response): 3.8 min on 16 vCPUs (AMD EPYC).", "pydefect, finite-size charge corrections, 21 runs: 2 to 3 s each on 4 vCPUs (AMD EPYC), summing to 50 s.", "Its runs, timed or not, include those on the perfect crystal, and the semilocal search for the defect's structures."]}}